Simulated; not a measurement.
{"formula": "La2IrPt3Al4", "space_group": "P-4m2", "property": "Bader charges", "method": {"name": "r²SCAN, with Bader's analysis of the density", "program": "our DFT code", "known_error": "In our tests on over 100 crystals, our DFT code's and VASP's mean charges of an element differed by 0.01 e in the median, and by about 0.3 e at most, in perchlorates, where our DFT code's match a calculation with all the electrons."}, "notes": ["Sites are numbered by element in the order of the structure's list, and are given only where an element's atoms differ by 0.05 e or more.", "A Bader charge is not an oxidation state: in a salt it's usually smaller, and in an alloy it also counts how the atoms share the space.", "Our own script averages the atoms' charges, and gives any maximum of the density on a bond between two like atoms of a non-metal or metalloid to those atoms.", "Electrons between the atoms, as in an electride, count as an atom's unless the density has a maximum there.", "The values leave out spin–orbit coupling."], "values": {"mean_charges_e": {"La": 1.62, "Ir": -2.09, "Pt": -2.82, "Al": 1.83}, "charges_of_unlike_sites_e": {"Pt1": -2.0, "Pt2": -3.23, "Al1": 1.76, "Al2": 1.76, "Al3": 1.89}, "mean_basin_volumes_Å3": {"La": 20.9, "Ir": 27.1, "Pt": 31.6, "Al": 7.2}}, "structure": {"cell": {"a": 4.295, "c": 10.428}, "sites": [["La", "2g", 0, 0.5, 0.2474], ["Ir", "1a", 0, 0, 0], ["Pt", "1b", 0.5, 0.5, 0], ["Pt", "2g", 0, 0.5, 0.6332], ["Al", "1c", 0.5, 0.5, 0.5], ["Al", "1d", 0, 0, 0.5], ["Al", "2g", 0, 0.5, 0.8767]], "relaxed_in": "r²SCAN", "starting_structure": "a calculated one from the Alexandria database"}, "ground_state": {"method": "r²SCAN", "program": "our DFT code", "energy_above_hull_meV_per_atom": 9, "magnetic_order": "none"}, "run_times": {"this_property": ["Our DFT code, r²SCAN single point with Bader charges (10 atoms, 432 k-points): 40 s on 4 vCPUs (AMD EPYC)."]}}